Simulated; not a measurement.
{"formula": "CeOs4P12", "space_group": "Im-3", "property": "relaxed structure and ground state", "method": {"name": "rVV10", "program": "VASP 6.6.1", "in_general": "The crystal is relaxed with density functional theory in VASP, a plane-wave PAW code, using rVV10, a nonlocal van der Waals functional, with spin. DFT starts from a learned potential's guess (PET-MAD or PET-OMat) where that lies near the starting structure, and from the starting structure too where the guess goes far. A few collinear magnetic orders are tried wherever a moment survives, and the relaxation keeps the starting symmetry unless such an order lowers it. All this is at 0 K, for perfectly ordered crystals, without zero-point energy, spin–orbit coupling or a Hubbard U. VASP gives the energies, forces and stresses, and our own optimiser moves the atoms and the cell, with the stress corrected for the finite cutoff."}, "notes": ["Ce's 4f electrons are in the valence. Functionals often place such levels poorly, and we haven't tested rVV10 on them."], "structure": {"cell": {"a": 8.204}, "sites": [["Ce", "2a", 0, 0, 0], ["Os", "8c", 0.25, 0.25, 0.25], ["P", "24g", 0, 0.1424, 0.3548]], "relaxed_in": "rVV10", "starting_structure": "a calculated one from the Materials Project", "before_relaxation": {"space_group": "Im-3", "cell": {"a": 8.084}, "sites": [["Ce", "2a", 0, 0, 0], ["Os", "8c", 0.25, 0.25, 0.25], ["P", "24g", 0, 0.143, 0.3555]]}}, "values": {"volume_Å3_per_atom": 16.24, "density_g_per_cm3": 7.65, "formation_energy_eV_per_atom": -0.569, "band_gap_eV": 0.18, "least_direct_gap_eV": 0.18, "magnetic_order": "none"}, "notes_on_the_results": {"notes": ["Relaxed CeOs₄P₁₂: space group Im-3, 17 atoms in the primitive cell, 16.24 Å³ per atom, 7.65 g/cm³", "Neighbours: Ce has 12 P at 3.14 Å and 8 Os at 3.55 Å. Os has 6 P at 2.39 Å and 2 Ce at 3.55 Å [OsP₆ octahedron, angles 83 to 97°]. P has 2 P at 2.34 and 2.38 Å, 2 Os at 2.39 Å and 1 Ce at 3.14 Å.", "Formation energy: −0.569 eV per atom, from fcc Ce (space group Fm-3m), hcp Os (space group P6_3/mmc) and black P (space group Cmce; measured enthalpies usually start from red P or else from white P, which lies higher).", "Magnetism: no moments survive from a start with parallel spins.", "Band gap (rVV10): 0.18 eV, direct, at Γ."]}, "run_times": {"this_calculation": ["VASP, rVV10 single point, 3 runs (17 atoms): from 85 s (3×3×3 k-mesh, spin-polarised, light settings) to 2.5 min (5×5×5 k-mesh) on 32 vCPUs (AMD EPYC), summing to 6.2 min.", "The learned potential PET-OMat, finite-difference Hessian to precondition DFT's relaxation (17 atoms): 11 s on 4 vCPUs (AMD EPYC).", "VASP, rVV10 relaxation (17 atoms, 32 k-points, 3 steps): 4.2 min on 32 vCPUs (AMD EPYC).", "VASP, rVV10 single point with band energies (17 atoms, 5×5×5 k-mesh, bands at 37 k-points): 3.1 min on 32 vCPUs (Intel Xeon).", "Together these used 7.2 vCPU-hours."]}}